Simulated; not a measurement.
{"formula": "CsLi2Sb", "space_group": "Pmmn", "property": "Mössbauer parameters", "of": {"nucleus": "121Sb"}, "method": {"name": "r²SCAN+rVV10", "program": "dft", "known_error": "In our tests its isomer shifts missed 16 measured ones by 0.5 mm/s on average, and its quadrupole couplings missed 83 measured ones of various elements, three of them Sb's, by 10% in the median."}, "notes": ["The parameters are for atoms at rest. Velocities are for the γ ray of 37.13 keV. The coupling is eQVzz, for the ground level's tabulated quadrupole moment Q of −543 mb (Stone, IAEA, INDC(NDS)-0833, 2021).", "The isomer shift is against InSb, from the density at the nucleus by a straight line that is fitted to the measured shifts of 16 sites. In our tests that line put InSb itself at +0.47 mm/s, and not at zero. How well it ranks similar crystals hasn't been tested.", "Spin–orbit coupling is left out, which can move the gradients at and beside Sb. In our tests it moved some heavy elements' by next to nothing, and Bi's in Bi₂Se₃ by over half.", "The remaining notes are on the crystal's structure and ground state.", "The gap in r²SCAN+rVV10 is typically 20 to 30% too narrow, by our tests."], "values": {"sites": {"Sb": {"isomer_shift_mm_per_s": 1.68, "quadrupole_coupling_mm_per_s": -2.66, "Vzz_1e21_V_per_m2": 6.07, "asymmetry": 0.49, "Vzz_axis": "along c"}}}, "structure": {"origin_choice": 2, "cell": {"a": 4.794, "b": 7.475, "c": 6.993}, "sites": [["Cs", "2a", 0.25, 0.25, 0.1007], ["Li", "4e", 0.25, 0.0634, 0.5805], ["Sb", "2b", 0.25, 0.75, 0.3616]], "relaxed_in": "r²SCAN+rVV10", "starting_structure": "a calculated one, made by putting other elements into a structure from the Materials Project or the Crystallography Open Database and relaxing it with the learned potential PET-OMat"}, "ground_state": {"method": "r²SCAN+rVV10", "program": "dft", "energy_above_hull_meV_per_atom": 0, "magnetic_order": "none"}, "notes_on_the_results": {"notes": ["By Löwdin's projections, Sb's valence shell holds 1.62 s and 4.58 p electrons, of which the p orbital along the axis of Vzz holds 1.49 electrons, and the two across it 1.55 each on average. These counts move charge from anions to cations, so they compare only between sites with like neighbours, and to about 0.03 electron. In our tests an imbalance of under 0.2 electron followed the gradient poorly. In a few test crystals an s electron was worth about −19 mm/s of shift, and a p electron +1."]}, "run_times": {"this_property": ["r²SCAN+rVV10 single point with electric field gradients (8 atoms, 160 k-points): 22 s on 4 vCPUs (Intel Xeon).", "r²SCAN+rVV10 single point (8 atoms, 160 k-points): 27 s on 4 vCPUs (Intel Xeon).", "Together these used 3.3 vCPU-minutes."]}}